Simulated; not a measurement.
{"formula": "Hf3Fe2Si3", "space_group": "Cmcm", "property": "surface energy and work function", "of": {"face": "(0 1 0)", "termination": "2 Hf, with 2 Si at 0.32 Å beneath it as cut"}, "method": {"name": "r²SCAN on a slab", "program": "dft", "known_error": "In our r²SCAN tests on four faces of Fe and Ni, work functions were 0.25 to 1.0 eV too low, and Fe's mean surface energy matched measurement; other magnets' are untested."}, "notes": ["The slab was started in the crystal's magnetic order, and no other was tried at the face.", "The surface stress is rough: in our test on one face of a metal, it went from 0.8 to 1.9 N/m with the mesh and the thickness.", "The moments are sizes, for each element's outermost atoms, however deep those lie. Each is within a sphere whose radius is about 0.4 of its atom's shortest bond, so a change in that bond at the face changes the value by that alone.", "The cut breaks 20.3 Hf–Hf (3.32 to 3.38 Å), 20.3 Hf–Si (2.82 to 2.98 Å), 8.1 Hf–Fe (3.03 Å) and 4.1 Si–Si (2.45 Å) bonds per nm², for the two new faces together.", "The slab is bare and stoichiometric. A learned potential (PET-OMat) chose its cut and starting positions, from which r²SCAN relaxed it. A reconstruction may have been missed, and no other thickness was tried.", "The values leave out spin–orbit coupling.", "The remaining notes are on the crystal's structure and ground state.", "r²SCAN puts the magnetic metals Cr, Fe and Co too low in energy beside many of their compounds, so one that has been made can seem unstable, most of all where that element is among its competing phases.", "r²SCAN can give a metal moments that are too large, or that the real one lacks, and can choose the wrong order."], "caution": "The crystal's structure or ground state is in some doubt; see the notes after the results.", "values": {"surface_energy_J_per_m2": 1.89, "work_function_eV": 3.77, "tensile_surface_stress_averaged_over_directions_N_per_m": 1.3, "outer_atoms_move_out_from_slab_middle_A": {"Hf": -0.22}, "moment_within_spheres_of_topmost_atoms_μB": {"Fe": 1.91}, "their_moment_within_spheres_in_the_crystal_μB": {"Fe": 1.86}}, "structure": {"cell": {"a": 3.803, "b": 9.994, "c": 12.963}, "sites": [["Hf", "4c", 0, 0.1328, 0.25], ["Hf", "8f", 0, 0.4227, 0.116], ["Fe", "8f", 0, 0.2774, 0.5839], ["Si", "4c", 0, 0.8349, 0.25], ["Si", "8f", 0, 0.1097, 0.0422]], "relaxed_in": "r²SCAN", "starting_structure": "a calculated one from the Materials Project", "slab": {"atoms": 96, "thickness_A": 15.0, "surface_cell": {"a": 7.61, "b": 12.96, "gamma": 90.0}}}, "ground_state": {"method": "r²SCAN", "program": "dft", "energy_above_hull_meV_per_atom": 26, "magnetic_order": "antiferromagnetic"}, "notes_on_the_results": {"notes": ["The remaining notes are on the crystal's structure and ground state.", "In its magnetic order, a distortion shifts atoms by up to 0.02 Å, which is averaged out in the structure that is given."]}, "run_times": {"this_property": ["The learned potential PET-OMat, first guess at the structure, which DFT may not use (32 atoms): 15 s on 4 vCPUs (AMD EPYC).", "The learned potential PET-OMat, screening and relaxations of candidate slabs, 3 runs (at most 96 atoms): from 87 s (1 face) to 2.3 min (8 faces) on 16 vCPUs, summing to 5.3 min.", "r²SCAN relaxation in a fixed cell (96 atoms, 15 k-points, spin-polarised, cell with vacuum, 6 steps): 3.5 min on 16 vCPUs (AMD EPYC).", "r²SCAN single point, 2 runs (spin-polarised): 4.3 min (32 atoms, 520 k-points) and 8.8 min (96 atoms, 40 k-points, cell with vacuum) on 16 vCPUs.", "r²SCAN relaxation in a fixed cell, 2 runs (spin-polarised, cell with vacuum, 6 steps): 1.8 min (32 atoms, 35 k-points) and 6.7 min (96 atoms, 15 k-points) on 16 vCPUs (AMD EPYC).", "r²SCAN single point, 4 runs (spin-polarised): from 2.7 min (32 atoms, 88 k-points, cell with vacuum) to 12 min (96 atoms, 32 k-points, cell with vacuum) on 16 vCPUs (AMD EPYC), summing to 23 min.", "Together these used 14 vCPU-hours.", "These runs were for 3 cuts of its faces together."]}}